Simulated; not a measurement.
{"formula": "BaAuScSe3", "space_group": "Cmcm", "property": "effective masses", "method": {"name": "r²SCAN+rVV10 without spin–orbit coupling or phonons, as the bare bands' conductivity masses, averaged over each edge's carriers at 300 K", "program": "The DFT code and BoltzTraP2 26.3.1", "known_error": "In our tests against HSE06 with spin–orbit coupling, r²SCAN's mean masses were 8% off for the electrons of 12 semiconductors and 13% off for the holes of nine, which were mostly too light."}, "notes": ["A carrier's mass is the harmonic mean over directions.", "The distance to the next band is the least at one k-point, among the states within 0.1 eV of the edge.", "Spin–orbit coupling on its heavy atoms can change the masses markedly.", "Coordinates of k are in the reciprocal axes of the conventional cell."], "caution": "The crystal's structure or ground state is in some doubt; see the notes after the results.", "values": {"electron_mass_mₑ": 1.1, "electron_masses_by_direction_mₑ": {"along a": 0.47, "along c": 2.6, "along b": 2.9}, "electron_density_of_states_mass_mₑ": 1.4, "effective_density_of_conduction_states_at_300_K_per_cm3": 4.1e+19, "conduction_bottom_at": "zone-boundary point k = (0, 1, 0)", "distance_to_the_next_conduction_band_eV": 0.0, "hole_mass_mₑ": 0.64, "hole_masses_by_direction_mₑ": {"along a": 0.31, "along c": 0.92, "along b": 2.7}, "hole_density_of_states_mass_mₑ": 0.82, "effective_density_of_valence_states_at_300_K_per_cm3": 1.9e+19, "valence_top_at": "Γ", "distance_to_the_next_valence_band_eV": 0.06}, "structure": {"cell": {"a": 4.113, "b": 13.978, "c": 10.422}, "sites": [["Ba", "4c", 0, 0.247, 0.25], ["Au", "4c", 0, 0.5422, 0.25], ["Sc", "4a", 0, 0, 0], ["Se", "4c", 0, 0.925, 0.25], ["Se", "8f", 0, 0.3674, 0.5385]], "relaxed_in": "r²SCAN+rVV10", "starting_structure": "a calculated one from the Alexandria database"}, "ground_state": {"method": "r²SCAN+rVV10", "program": "dft", "energy_above_hull_meV_per_atom": 65, "magnetic_order": "none"}, "notes_on_the_results": {"notes": ["The remaining notes are on the crystal's structure and ground state.", "At its size, the gap in r²SCAN+rVV10 is typically 20 to 40% too narrow, by our tests, and can be under half the real one."]}, "run_times": {"this_property": ["r²SCAN+rVV10 single point with band energies, 6 runs (12 atoms, 48 k-points): from 8 s (bands at 42 k-points) to 25 s (bands at 320 k-points) on 16 vCPUs, summing to 98 s.", "BoltzTraP2, band interpolation and Boltzmann transport (12 atoms, 5 bands, 525 irreducible k-points): 11 s on 4 vCPUs (Intel Xeon).", "Together these used 27 vCPU-minutes."]}}